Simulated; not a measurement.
{"material": "amorphous SiO₂/largely crystalline HfO₂ with an oxide layer of 75% Li and 25% Pb", "family": "dipole layers between amorphous silica and largely crystalline hafnia", "design": {"dopant": "Li", "codopant": "Pb", "share": 25}, "added_cations_1e14_per_cm2": {"Li": 5.44, "Pb": 1.81}, "method": "Learned potentials made this structure. NEP89 quenched the two films, and PET-MAD relaxed them, and then, with every mass set to 25 u, melted the middle of the stack at 5000 K, held it at 3200 K for 4.5 ps, cooled it to 1400 K in 9 ps and then to 100 K, and relaxed it. r²SCAN at 500 eV (PAW, Γ point, dipole correction) then relaxed it for up to 12 steps, towards 0.12 eV/Å. Atoms tagged 0 stayed where the potentials put them, and those tagged 2 moved as one body. The undoped stacks' and crystalline oxides' values were calculated beforehand in the DFT code, with the same PAW files. A threshold shift is the vacuum step of a blank, which is the same stack with a layer of HfO₂, less this stack's.", "check_against_measurements": "This method missed its check: for six elements, differences between mean shifts were 0.32 V off, where 0.25 was allowed and predicting no change gives 0.44. That supports a large change's direction, and not its size. The other quantities are unchecked. No measured shift was compared for Li. No measured shift was compared for Pb.", "limits": "There is no silicon channel, gate metal or fixed charge, and the layer was put at the interface by hand. The potentials have no explicit long-range electrostatics. PET-MAD's energies favour large dipoles more than r²SCAN's do, so it probably exaggerates differences between layers. The slab's free faces can set its gap. The melt's height is fixed by an assumed volume for each oxide, which the added thickness mostly repeats.", "note": "This is one small glass. Its step scatters from glass to glass by 0.6 to 1.2 V, depending on the layer, so only the mean of many is a prediction. A state's shares are as the DFT code divides it among the atoms, and another division would give other shares.", "zero_of_the_shifts": "The blank only adds HfO₂ to HfO₂, which should shift nothing, yet its vacuum step lies 0.26 ± 0.05 V from that of the stack with no layer, for an unknown cause. So the zero of these shifts is unsure by about that much, and those from the blank were mostly more negative than the measured ones.", "threshold_shift_of_all_cells_V": {"mean": -0.996, "standard_error": 0.079, "cells": 126, "mean_from_the_stack_with_no_layer": -0.726}, "r2SCAN": {"vacuum_step_hafnia_less_silica_eV": -0.614, "slab_gap_eV": 3.991, "highest_filled_state_shares": {"O": 0.96, "Si": 0.0, "Hf": 0.04, "Pb": 0.0, "Li": 0.0}, "lowest_empty_state_shares": {"O": 0.4, "Si": 0.01, "Hf": 0.14, "Pb": 0.44, "Li": 0.01}, "threshold_shift_V": -0.183, "largest_force_left_eV_per_angstrom": 0.095, "dopants": {"Li": {"effective_coordination_number": 3.15, "oxygen_bond_angstrom": 1.948, "share_of_its_oxygens_on_Si": 0.35, "share_of_its_oxygens_on_Hf": 0.88}, "Pb": {"effective_coordination_number": 3.18, "oxygen_bond_angstrom": 2.326, "share_of_its_oxygens_on_Si": 0.57, "share_of_its_oxygens_on_Hf": 0.71}}, "Si_O_Si_bridges": 42, "oxygens_on_one_Si": 12, "O_O_bonds": 0}, "structure_from_the_learned_potentials": {"cell_angstrom": [10.5, 10.5, 28.0], "elements": "O Si O O Si O O O Si O O O Si Si O O Si O O Si Si Si O O O O O O O Si Si O O Si O Si Si O Si O O O O O O O Si O O Si O Si O Si O Si O O O Si O O O Si O O Si Si O O O O O O Hf O O Hf O Hf O Hf O O Hf O O O O O O Hf O O Hf Hf O O Hf O Hf O O O O O O Hf Hf Hf O Hf O Hf Hf O Hf O O O O Hf O O O Hf Hf O O Hf O O O Hf O O Hf O O O Hf O O O O Pb O O O Li Li Li Li O Pb Li Li", "tags": "1110100111100111100000000110110111001101000010001111101001101001000010112221222212112121221121211111221121111122211211221122122112221211122212211111111111111", "positions_angstrom": [[1.998, 7.126, 12.934], [10.415, 10.39, 11.247], [5.986, 6.172, 9.134], [5.727, 4.44, 7.372], [4.495, 5.143, 15.556], [9.86, 3.636, 5.973], [4.069, 10.345, 7.711], [7.306, 7.996, 10.487], [0.23, 1.059, 13.862], [6.899, 3.867, 9.737], [3.793, 4.561, 16.904], [3.89, 1.062, 5.369], [5.192, 7.603, 6.157], [5.03, 0.788, 10.818], [10.224, 6.744, 11.716], [3.26, 5.721, 9.149], [1.688, 6.097, 9.297], [2.062, 2.992, 5.721], [9.553, 6.292, 6.131], [6.739, 4.906, 8.53], [4.602, 10.347, 6.166], [10.162, 10.208, 6.598], [0.714, 2.523, 7.909], [4.682, 3.587, 5.284], [3.867, 2.398, 7.627], [5.672, 7.562, 12.61], [1.815, 1.287, 13.562], [0.279, 1.008, 5.801], [9.006, 2.393, 9.31], [8.414, 8.63, 9.459], [3.622, 2.554, 6.008], [1.682, 7.451, 10.194], [6.246, 4.11, 12.548], [5.828, 8.274, 11.167], [6.201, 0.14, 6.334], [4.479, 6.776, 9.0], [1.106, 7.679, 11.695], [0.527, 1.08, 10.312], [4.22, 1.172, 8.653], [3.508, 0.87, 10.12], [7.399, 4.626, 5.396], [4.439, 8.884, 5.459], [8.222, 4.952, 7.844], [5.248, 6.187, 5.362], [5.702, 1.272, 9.387], [1.017, 6.368, 7.838], [5.783, 4.693, 5.78], [9.318, 7.638, 8.466], [0.601, 4.592, 12.858], [10.436, 5.112, 11.472], [0.947, 9.275, 11.83], [6.476, 2.537, 12.638], [9.837, 0.614, 12.578], [8.778, 4.847, 6.297], [5.602, 9.894, 11.38], [7.301, 9.563, 6.836], [8.658, 9.953, 6.057], [0.906, 4.955, 10.161], [3.54, 9.123, 14.802], [10.303, 7.266, 7.222], [7.622, 2.124, 11.545], [10.142, 0.188, 8.153], [4.367, 7.405, 7.527], [8.162, 3.173, 10.443], [7.586, 9.566, 8.439], [0.325, 8.695, 6.568], [10.347, 1.604, 8.92], [0.586, 2.57, 6.293], [9.058, 4.338, 11.171], [6.732, 8.081, 6.434], [9.314, 9.536, 10.444], [4.566, 7.876, 10.189], [8.776, 9.452, 20.701], [5.277, 6.73, 20.9], [1.778, 8.204, 22.286], [3.291, 5.183, 14.467], [3.519, 1.808, 22.71], [0.024, 0.367, 21.18], [5.27, 4.2, 20.704], [0.024, 5.616, 21.187], [8.978, 4.219, 16.791], [5.279, 8.203, 22.291], [3.555, 5.546, 19.184], [3.878, 1.783, 15.079], [7.025, 0.366, 21.187], [4.792, 8.224, 17.884], [7.023, 1.805, 22.715], [3.164, 2.977, 18.718], [0.027, 9.499, 22.653], [1.775, 6.729, 20.898], [7.045, 0.428, 19.136], [4.956, 3.971, 18.623], [1.774, 1.48, 20.894], [5.616, 0.125, 16.396], [8.771, 2.952, 22.291], [1.916, 1.373, 18.447], [3.655, 0.348, 19.063], [1.976, 6.99, 17.604], [5.721, 2.069, 15.733], [0.606, 2.97, 18.417], [1.771, 2.952, 22.287], [7.03, 9.499, 22.663], [1.057, 4.677, 16.27], [5.168, 6.628, 15.714], [3.526, 7.06, 22.71], [5.697, 4.138, 15.21], [0.123, 5.669, 18.904], [6.464, 7.058, 17.282], [10.05, 2.594, 16.646], [1.31, 8.582, 18.464], [0.023, 1.805, 22.711], [3.525, 5.616, 21.185], [8.776, 6.73, 20.899], [2.471, 0.186, 15.275], [1.874, 4.714, 18.342], [8.774, 1.483, 20.898], [9.889, 5.936, 16.986], [5.914, 2.619, 17.636], [3.529, 9.502, 22.662], [0.028, 7.057, 22.714], [8.985, 0.949, 17.08], [8.767, 10.08, 18.463], [5.282, 9.45, 20.705], [5.275, 1.479, 20.901], [9.981, 8.443, 17.666], [8.778, 8.203, 22.288], [7.024, 5.615, 21.188], [6.295, 5.657, 18.648], [2.141, 9.833, 17.227], [3.524, 0.366, 21.184], [7.014, 4.248, 22.665], [1.781, 9.451, 20.7], [0.052, 6.892, 15.201], [5.271, 2.954, 22.29], [7.281, 8.808, 17.848], [0.242, 0.138, 19.072], [5.418, 10.075, 18.291], [8.765, 4.202, 20.707], [7.028, 7.056, 22.716], [1.771, 4.201, 20.704], [1.36, 5.686, 14.309], [0.016, 4.248, 22.661], [3.52, 4.251, 22.662], [6.776, 1.822, 14.052], [8.141, 6.725, 16.332], [6.996, 5.82, 13.574], [1.609, 1.736, 16.499], [10.052, 2.266, 14.659], [5.052, 1.832, 12.066], [3.795, 7.763, 13.448], [4.576, 7.05, 19.191], [3.4, 2.114, 13.123], [2.657, 3.154, 15.826], [0.463, 10.218, 14.844], [9.256, 8.774, 15.3], [5.284, 9.602, 14.845], [3.466, 8.0, 16.496]]}, "structure_after_r2SCAN": {"cell_angstrom": [10.5, 10.5, 28.0], "elements": "O Si O O Si O O O Si O O O Si Si O O Si O O Si Si Si O O O O O O O Si Si O O Si O Si Si O Si O O O O O O O Si O O Si O Si O Si O Si O O O Si O O O Si O O Si Si O O O O O O Hf O O Hf O Hf O Hf O O Hf O O O O O O Hf O O Hf Hf O O Hf O Hf O O O O O O Hf Hf Hf O Hf O Hf Hf O Hf O O O O Hf O O O Hf Hf O O Hf O O O Hf O O Hf O O O Hf O O O O Pb O O O Li Li Li Li O Pb Li Li", "tags": "1110100111100111100000000110110111001101000010001111101001101001000010112221222212112121221121211111221121111122211211221122122112221211122212211111111111111", "positions_angstrom": [[2.04, 7.252, 12.846], [10.406, 10.451, 11.245], [5.985, 6.168, 9.136], [5.727, 4.44, 7.372], [4.547, 5.476, 15.459], [9.86, 3.636, 5.973], [4.069, 10.345, 7.711], [7.318, 8.002, 10.481], [0.276, 1.265, 13.797], [6.902, 3.856, 9.719], [3.881, 4.878, 16.81], [3.89, 1.062, 5.369], [5.192, 7.603, 6.157], [5.048, 0.806, 10.809], [10.233, 6.836, 11.647], [3.262, 5.727, 9.158], [1.697, 6.131, 9.292], [2.062, 2.992, 5.721], [9.553, 6.292, 6.131], [6.739, 4.906, 8.53], [4.602, 10.347, 6.166], [10.162, 10.208, 6.598], [0.714, 2.523, 7.909], [4.682, 3.587, 5.284], [3.867, 2.398, 7.627], [5.673, 7.567, 12.576], [1.844, 1.5, 13.446], [0.279, 1.008, 5.801], [9.018, 2.413, 9.297], [8.425, 8.646, 9.463], [3.622, 2.554, 6.008], [1.69, 7.523, 10.124], [6.263, 4.176, 12.448], [5.836, 8.289, 11.15], [6.201, 0.14, 6.334], [4.479, 6.776, 9.0], [1.121, 7.764, 11.625], [0.542, 1.117, 10.303], [4.22, 1.172, 8.653], [3.522, 0.881, 10.122], [7.399, 4.626, 5.396], [4.439, 8.884, 5.459], [8.222, 4.952, 7.844], [5.248, 6.187, 5.362], [5.71, 1.272, 9.366], [1.017, 6.368, 7.838], [5.783, 4.693, 5.78], [9.318, 7.638, 8.466], [0.583, 4.728, 12.867], [10.436, 5.196, 11.46], [0.959, 9.352, 11.788], [6.502, 2.614, 12.586], [9.856, 0.697, 12.572], [8.778, 4.847, 6.297], [5.616, 9.911, 11.366], [7.301, 9.563, 6.836], [8.658, 9.953, 6.057], [0.932, 5.004, 10.178], [3.574, 9.412, 14.696], [10.303, 7.266, 7.222], [7.668, 2.163, 11.536], [10.142, 0.188, 8.153], [4.367, 7.405, 7.527], [8.189, 3.211, 10.427], [7.586, 9.566, 8.439], [0.325, 8.695, 6.568], [10.347, 1.604, 8.92], [0.586, 2.57, 6.293], [9.071, 4.402, 11.133], [6.732, 8.081, 6.434], [9.296, 9.589, 10.449], [4.582, 7.904, 10.158], [8.797, 9.821, 20.604], [5.297, 7.098, 20.803], [1.798, 8.572, 22.189], [3.326, 5.476, 14.398], [3.539, 2.177, 22.613], [0.044, 0.736, 21.083], [5.29, 4.569, 20.606], [0.044, 5.985, 21.09], [9.04, 4.552, 16.595], [5.299, 8.572, 22.194], [3.572, 5.896, 19.081], [3.883, 2.167, 14.96], [7.045, 0.734, 21.09], [4.802, 8.549, 17.807], [7.043, 2.174, 22.618], [3.188, 3.329, 18.638], [0.047, 9.868, 22.556], [1.795, 7.098, 20.801], [7.062, 0.768, 19.04], [4.985, 4.309, 18.542], [1.794, 1.848, 20.797], [5.485, 0.482, 16.34], [8.791, 3.321, 22.194], [1.938, 1.719, 18.362], [3.677, 0.709, 18.979], [1.958, 7.326, 17.502], [5.71, 2.397, 15.666], [0.618, 3.294, 18.324], [1.792, 3.32, 22.19], [7.05, 9.868, 22.566], [1.125, 4.967, 16.195], [5.19, 6.968, 15.621], [3.547, 7.428, 22.613], [5.765, 4.489, 15.074], [0.132, 6.003, 18.813], [6.48, 7.416, 17.167], [10.098, 2.91, 16.53], [1.326, 8.924, 18.378], [0.044, 2.173, 22.614], [3.545, 5.985, 21.088], [8.796, 7.098, 20.802], [2.548, 0.489, 15.208], [1.891, 5.046, 18.282], [8.794, 1.851, 20.801], [9.926, 6.267, 16.883], [5.961, 2.981, 17.548], [3.549, 9.87, 22.564], [0.048, 7.426, 22.617], [9.012, 1.301, 16.992], [8.78, 10.429, 18.358], [5.302, 9.819, 20.608], [5.295, 1.847, 20.804], [10.001, 8.782, 17.568], [8.798, 8.572, 22.191], [7.044, 5.984, 21.091], [6.304, 6.032, 18.539], [2.197, 10.152, 17.155], [3.544, 0.734, 21.087], [7.035, 4.616, 22.568], [1.801, 9.819, 20.603], [0.084, 7.156, 15.081], [5.291, 3.322, 22.192], [7.284, 9.188, 17.688], [0.26, 0.477, 18.974], [5.421, 10.396, 18.236], [8.786, 4.571, 20.61], [7.049, 7.424, 22.618], [1.792, 4.569, 20.607], [1.374, 5.889, 14.254], [0.037, 4.616, 22.564], [3.54, 4.619, 22.564], [6.8, 1.999, 14.045], [8.179, 7.068, 16.256], [7.091, 5.859, 13.483], [1.652, 2.065, 16.41], [10.08, 2.49, 14.549], [5.095, 1.869, 12.035], [3.836, 7.942, 13.426], [4.651, 7.341, 19.082], [3.418, 2.383, 13.04], [2.699, 3.503, 15.761], [0.545, 10.481, 14.834], [9.297, 9.052, 15.187], [5.328, 9.862, 14.814], [3.453, 8.308, 16.438]]}, "run_times": ["melt and quench of 2 cells with the learned potential PET-MAD, 64 runs (157 atoms): 3,296 to 5,521 s each on 4 vCPUs (AMD EPYC, Intel Xeon).", "r²SCAN relaxation, 126 runs (157 atoms): 100 to 691 s each on 16 vCPUs (AMD EPYC, Intel Xeon).", "HSE06 single point, 4 runs (157 atoms): 333 to 671 s each on 16 vCPUs (AMD EPYC, Intel Xeon)."]}